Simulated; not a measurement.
{"formula": "K4Ho3BiTe8", "space_group": "R-3m", "property": "refractive index and optical absorption", "method": {"name": "r²SCAN+rVV10 by independent particles, moved to HSE06's gap, without excitons, local fields, phonons or spin–orbit coupling", "program": "our DFT code", "known_error": "We have no test with 4f electrons held in the core, and in our tests on 54 other crystals with direct gaps over 1.2 eV, it missed the refractive index measured below the gap by 3% on average."}, "notes": ["If p, d or f levels of Bi and Te form a band edge, spin–orbit coupling mixes them, which can brighten a weak or forbidden transition, though not one that parity forbids, and can shrink the spread between polarisations. The 4f electrons of Ho are held in the core, so every transition from or to them is missing, and the real crystal can absorb light below these onsets.", "The onsets share the error of HSE06's gap. In our tests on 56 compounds of Tl, Pb or Bi, HSE06 without spin–orbit coupling missed the measured gap by 0.5 eV on average, and was usually too wide.", "The remaining notes are on the crystal's structure and ground state.", "Ho is calculated as trivalent, with its 4f electrons held in the core, so their moment and levels are left out. Its PAW file is pslibrary's, regenerated with an added f projector that was set by agreement with VASP.", "Without spin–orbit coupling, the gap in r²SCAN+rVV10 of a compound of Pb, Bi or Po can be far wider than the real one, as it is in PbTe and Bi₂Te₃.", "With spin–orbit coupling a gap in r²SCAN+rVV10 is usually too narrow, so it needn't be nearer the real one than the gap without.", "The ground state's values with spin–orbit coupling are our DFT code's without it, plus the changes that VASP finds in r²SCAN, since our DFT code can't add it with our PAW files that hold 4f electrons in the core."], "caution": "Some of these results are doubtful; see the notes after them.", "values": {"refractive_index_at_long_wavelengths": 2.66, "electronic_permittivity": 7.06, "refractive_index_at_589_nm": 3.03, "refractive_index_at_589_nm_by_polarisation": {"across c": 3.17, "along c": 2.73}, "birefringence_at_long_wavelengths": 0.234, "birefringence_at_589_nm": 0.441, "abbe_number": null, "onset_of_direct_absorption_at_1_per_μm_eV": 2.42, "onset_above_band_gap_eV": 0.08, "onset_of_direct_absorption_at_10_per_μm_eV": 2.81, "direct_absorption_at_589_nm_per_μm": 0, "efficiency_of_an_ideal_solar_cell_0.5_μm_thick_by_direct_absorption_percent": 13.6}, "structure": {"cell": {"a": 8.937, "c": 24.293}, "sites": [["K", "3a", 0, 0, 0], ["K", "9e", 0.5, 0, 0], ["Ho", "9d", 0.5, 0, 0.5], ["Bi", "3b", 0, 0, 0.5], ["Te", "6c", 0, 0, 0.2366], ["Te", "18h", 0.164, 0.836, 0.0962]], "relaxed_in": "r²SCAN+rVV10", "starting_structure": "a calculated one from the Alexandria database"}, "ground_state": {"method": "r²SCAN+rVV10", "program": "our DFT code", "energy_above_hull_meV_per_atom": 3, "magnetic_order_without_4f_moments": "none"}, "notes_on_the_results": {"notes": ["Every transition is moved up by 0.39 eV, which makes the least direct gap 2.36 eV, as in HSE06. The band gap in HSE06 is 2.34 eV, and without phonons nothing is absorbed between the two. The calculated cell is nearly 4 copies of a smaller one, whose bands it folds together, so the least direct gap here may be an indirect gap of that smaller cell.", "The transition across r²SCAN+rVV10's least direct gap, at Γ in this cell's folded zone, is weak: its Kane energy 2|p|²/m is 0.74 eV, as a mean over polarisations (1.1 across c and 0.06 along c). Several states lie at each end, and the Kane energy is summed over those at one end. The first transition at that point whose mean Kane energy is 1 eV or more lies 0.88 eV higher.", "Some polarisation reaches 1 per μm at 2.39 eV, and at 2.77 eV all of them do, a spread of 0.37 eV. By axis, it is first reached at 2.39 eV across c and 2.77 eV along c.", "Up to 9 eV, the mean ε₂, smoothed by 0.1 eV, has peaks of 12 at 3.8 eV, 7.6 at 5.6 eV and 7.4 at 6.6 eV.", "The mean index rises by 0.4726 from 656 to 486 nm, for an Abbe number of 4.3, which doesn't count, since the crystal absorbs at or near those wavelengths.", "Sunlight (AM1.5G) offers 8.3 mA/cm² above the band gap of 2.34 eV, of which a film 500 nm thick on a mirror, with no reflection at its front, absorbs 7.2. With only the radiative loss of a perfect absorber with that gap, a film's efficiency would be 13.6%.", "Spin–orbit coupling, which is left out, narrows the band gap by an estimated 0.61 eV, and may move the onsets by as much. The absorption at 589 nm could then be much stronger. A solar cell's efficiency could be far from this one.", "The remaining notes are on the crystal's structure and ground state.", "The ground state's band edges weren't searched for again with spin–orbit coupling, so its gap with that may be too wide."]}, "run_times": {"this_property": ["Our DFT code, HSE06 single point with band energies (16 atoms, 16 k-points, bands at 2 k-points): 6.0 min on 16 vCPUs (Intel Xeon).", "Our DFT code, r²SCAN+rVV10 single point with independent-particle optics (16 atoms, 50 k-points, 217 bands, k·p interpolation between the k-points): 4.5 min on 4 vCPUs (Intel Xeon).", "Our DFT code, r²SCAN+rVV10 single point with independent-particle optics (16 atoms, 50 k-points, 1 k-point for the optics, 48 empty bands): 1.9 min on 4 vCPUs (Intel Xeon).", "Together these used 2.0 vCPU-hours."]}}